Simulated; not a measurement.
{"formula": "FeAsP", "space_group": "Pmn2_1", "property": "relaxed structure and formation energy", "method": {"name": "r²SCAN", "program": "dft", "known_error": "On compounds other than oxides and halides in our tests, it missed measured formation enthalpies by 0.06 eV per atom and volumes by 1.6% on average. Its competing phases and elements may have used any of our builds. Put on one zero, their energies agreed within 0.13 meV per atom in nine of ten, but about one magnetic run in fifty ended in another state."}, "notes": ["A learned potential took the relaxation's first steps, and DFT finished it. No distortion of lower symmetry was looked for, except any that an order of spins or orbitals brings, so the crystal may be unstable against one.", "The hull is built from a list of measured and predicted phases of these elements, in the same method. Most of those were relaxed by a learned potential and then loosely by DFT, which in a few left the potential's cell as it was.", "In our tests the cohesive energies of 22 transition metals missed by 0.4 eV per atom on average, and a compound carries its elements' errors in proportion.", "r²SCAN puts the magnetic metals Cr, Fe and Co too low in energy beside many of their compounds, so one that has been made can seem unstable, most of all where that element is among its competing phases. In our tests, the formation energies of CoSb, Co₂P, Zr₂Co, HfCo₂, FeGe, FeSi and Cr₃Si lay about 0.1 to 0.2 eV per atom above measured ones, but those of Pt's alloys with Cr or Fe (CrPt₃, FePt, FePt₃ and Fe₃Pt) lay about as far below."], "caution": "Some of these results are doubtful; see the notes after them.", "structure": {"cell": {"a": 2.796, "b": 5.808, "c": 5.088}, "sites": [["Fe", "2a", 0, 0.2355, 0], ["As", "2a", 0, 0.6192, 0.1627], ["P", "2a", 0, 0.8879, 0.8124]], "relaxed_in": "r²SCAN", "before_relaxation": {"source": "a calculated one from the Open Quantum Materials Database", "space_group": "Pmn2_1", "cell": {"a": 2.8, "b": 5.81, "c": 5.126}, "sites": [["Fe", "2a", 0, 0.2347, 0], ["As", "2a", 0, 0.6173, 0.1621], ["P", "2a", 0, 0.8899, 0.8114]]}}, "values": {"formation_energy_eV_per_atom": -0.269, "energy_above_hull_meV_per_atom": 31, "cohesive_energy_eV_per_atom": 3.91, "band_gap_eV": 0.41, "gap_is_direct": false, "least_direct_gap_eV": 0.76, "density_g_per_cm3": 6.5, "volume_Å3_per_atom": 13.77, "magnetic_order": "none", "dimensions_of_bonding": 3, "is_polar": true, "nearest_neighbours_Å": {"Fe–P": 2.23, "Fe–As": 2.37}, "neighbours": {"Fe": "3 P (1 at 2.23 and 2 at 2.24 Å), 3 As (2 at 2.37 and 1 at 2.38 Å) and 2 Fe at 2.80 Å [FeP₃As₃ octahedron, angles 72 to 105°]", "As": "3 Fe (2 at 2.37 and 1 at 2.38 Å), 1 P at 2.37 Å and 2 As at 2.80 Å", "P": "3 Fe (1 at 2.23 and 2 at 2.24 Å) and 1 As at 2.37 Å"}, "lowest_mixture_of_other_formulas": [{"formula": "FeP", "space_group": "Pnma", "share_of_atoms": 0.667, "formation_energy_eV_per_atom": -0.45, "structure_is_from": "the Materials Project"}, {"formula": "As", "share_of_atoms": 0.333}], "energy_above_that_mixture_meV_per_atom": 31}, "notes_on_the_results": {"notes": ["With a gap as narrow as this crystal's, r²SCAN can put the wrong valley lowest, as it does in Ge.", "Through its 3 P, Fe shares corners with 6 Fe (Fe–P–Fe 77 to 126°). That count leaves out As.", "The formation energy is relative to ferromagnetic bcc Fe, black As (not its usual form) and black P (measured enthalpies usually start from red P or else from white P, which lies higher).", "No lower state came from starting with parallel or opposed spins.", "The band gap is indirect, from a point near k = (0.21, 0.5, 0) to a point near k = (0.28, 0, 0). The least direct gap lies at a point near k = (0.28, 0.29, 0). Here k is in the reciprocal axes of the conventional cell.", "In r²SCAN, a gap as narrow as this crystal's is often half the real one, or less."]}, "run_times": {"relaxation_and_ground_state": ["The learned potential PET-OMat, first guess at the structure, which DFT may not use (6 atoms): 7 s on 4 vCPUs (AMD EPYC).", "r²SCAN single point, 9 runs: from 6 s (6 atoms, 144 k-points, light settings) to 24 s (12 atoms, 180 k-points, spin-polarised, light settings) on 4 vCPUs (AMD EPYC), summing to 2.6 min.", "r²SCAN single point (12 atoms, 192 k-points, spin-polarised, light settings): 11 s on 16 vCPUs (AMD EPYC).", "r²SCAN relaxation (6 atoms, 224 k-points, 6 steps): 20 s on 4 vCPUs (AMD EPYC).", "r²SCAN relaxation, 4 runs (spin-polarised, 10 steps): from 20 s (6 atoms, 396 k-points) to 52 s (12 atoms, 240 k-points) on 16 vCPUs (AMD EPYC), summing to 2.4 min.", "r²SCAN single point with band energies, 3 runs (6 atoms, 270 k-points): from 9 s (bands at 27 k-points) to 20 s (bands at 257 k-points) on 4 vCPUs (AMD EPYC), summing to 39 s.", "Together these used 56 vCPU-minutes."]}}